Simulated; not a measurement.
{"film": "amorphous In–Ga–Zn oxide (In:Ga:Zn = 2:1:2)", "defect": "an oxygen vacancy", "method": "Plane-wave PAW DFT in VASP 6.6.1, with the potentials In_d, Ga_d_GW, Zn, O and H, at 450 eV, in a periodic amorphous cell of about 72 metal atoms, made self-consistent at the one k-point (¼, ¼, ¼). Each run begins with a rough one in PBEsol, which in a charged cell gives a BRMIX warning, as it starts from neutral atoms. Every run is a single point at a structure that r²SCAN relaxed in our DFT code, in a cell that a learned potential had quenched. A defect's structure is a minimum from a search about one site. It needn't be the lowest there, nor its charge the stable one. The cell has one defect for about 100 O, and a uniform background cancels any charge. Its O are matched to the perfect film's by the least movement, which also names any vacant site, and a distance from the defect is from the nearest of that site and its H. The O K edge is the absorption of X-rays by one O's 1s electron, in the dipole approximation, as the mean of three polarisations. The cell is made self-consistent, without spin, with a whole 1s electron or half of one taken from that O and from the cell, in the meta-GGA r²SCAN or LAK. With that density held, the empty levels are found at four special k-points. A line's energy is its level, plus the cost in total energy of the whole hole in the same functional, plus one constant for each method, which puts crystalline ZnO's highest peak at 537.6 eV, the median of seven published spectra, which span 1.1 eV. Lines are Gaussians, 1 eV wide at half height, and there are no vibrations or excitations of a second electron. Everything is for 528 to 548 eV. The edge is where the cross-section first reaches 0.25 Mb, the mean energy is weighted by it, and a peak is a maximum that stands out by 3% of the highest. An initial-state shift is the depth of r²SCAN's 1s level with no hole, less the mean in the perfect cell. For that, the levels of the half of the atoms that lie furthest from the defect are aligned with the perfect cell's. The O is the hydroxyl's, or at a vacancy the one within 4 Å whose level the vacancy changes most, up or down. It's compared with the O at the same site of the perfect film. A film's spectrum would be the mean over all its O. In, Ga and Zn count as bonded to O within 2.65, 2.35 and 2.5 Å, and to H within 2.45, 2.2 and 2.25, and H to O within 1.3.", "film's_making": "The film is modelled by 7 cubic, periodic and stoichiometric cells of 161 atoms, with no surface and no hydrogen of their own. A learned potential cooled each from a melt, at 10 K/ps from 1,900 to 700 K, at no pressure. 1 more of this film's cells was dropped for beginning to crystallise. r²SCAN relaxed the cells to zero pressure, though a cube keeps a shear stress of about 1 GPa, and aged them: it put a vacancy (neutral, and +2) or a proton at each O, or a hydride beside each metal atom, relaxed, undid that and relaxed again, and kept any form that was over 0.04 eV lower with no O–O or metal–metal bond. A wider search can still find lower ones. A sputtered or ALD film isn't made so, and its structure may differ.", "known_errors": "At three sites in r²SCAN with a whole hole, a 3×3×3 mesh in place of the four k-points changed the cross-section by 1% on average, and moved the edge and peaks by at most 0.1 eV, though a faint peak can come or go. No larger cell was tried, and no second code has repeated a spectrum.", "lab_check": "Six measured peaks of crystalline β-Ga₂O₃, In₂O₃ and Mg(OH)₂ were compared with our nearest ones. On the scale that we had fixed beforehand, from the highest peaks of ZnO and MgO, r²SCAN's with a whole hole were 1.0 eV off on average, or 30% of the peaks' spacing, which misses our bar of 15%. That matched different peaks of MgO, so after seeing the spectra we set the scale here on ZnO alone. On it the miss is 0.5 eV (15%) with a whole hole in either functional, which is no fresh test. Half a hole does as well on the oxides, but gives no separate first peak in the hydroxide. The heights weren't checked, and we found no measured spectrum of a film like these or of a defect.", "series": "O K edges: oxygen vacancies in amorphous In–Ga–Zn oxide (In:Ga:Zn = 2:1:2)", "cell": {"name": "cell 4, site 157", "atoms_with_no_defect": "In28 Ga14 Zn28 O91", "side_Å": 12.72, "film's_density_g/cm³": 6.03}, "charge": "0", "metals_about_the_vacant_site_in_the_perfect_film": "InGa2", "atoms_within_4_Å_of_the_defect_or_described_below,_by_their_numbers_in_this_cell,_xyz_in_Å": "the vacant site: 0.00 0.00 0.00; Ga 29: 0.23 -0.20 1.21; In 21: -1.55 -0.90 -0.74; Ga 35: 0.74 1.34 -1.48; O 134: 2.10 0.23 -0.95; O 106: -0.70 0.48 -2.28; O 149: 1.34 -1.66 1.62; O 102: 0.46 2.67 -0.14; O 87: 0.86 1.09 2.45; O 124: -1.02 -0.86 2.57; O 133: -1.27 -2.72 0.38; O 73: -0.66 -2.25 -2.20; Ga 41: 0.17 2.72 1.94; O 130: -3.30 -0.04 0.68; Zn 50: 2.64 -1.56 -1.47; Zn 67: -2.88 1.97 0.37; O 113: -1.69 2.58 1.77; Zn 53: -0.08 -3.07 1.98; Ga 36: -2.79 -0.53 2.44; O 123: -2.33 2.59 -1.44; O 76: -3.27 -0.35 -1.99; Ga 32: 3.13 -1.80 1.55; Ga 39: -2.39 1.14 -2.94", "about_this_form": ["In r²SCAN this form's highest filled level lies over the conduction edge or within 0.3 eV of it, so in a larger cell the band may take its electrons."], "O": "atom 149", "is": "the most changed O within 4 Å", "neighbours_(and_how_many_O_each_metal_has)": "Ga at 1.79 Å (4 O), Ga at 1.88 Å (3 O), Zn at 2.03 Å (6 O)", "from_the_defect_Å": 2.68, "in_the_perfect_film": "Ga at 1.84 Å (5 O), Ga at 1.85 Å (4 O), Zn at 2.12 Å (5 O), Zn at 2.29 Å (5 O)", "moved_from_there_Å": 0.45, "initial-state_shift_in_r²SCAN_eV": -0.13, "of_which_the_change_from_the_perfect_film_eV": -0.53, "absorption_in_the_perfect_film": {"cross-section_in_Mb_at_every_0.5_eV_from_528_eV": {"r²SCAN, whole hole": "0.00 0.00 0.00 0.00 0.00 0.00 0.01 0.02 0.07 0.15 0.26 0.47 0.77 1.02 1.22 1.33 1.16 0.88 0.79 0.94 1.06 0.87 0.63 0.55 0.55 0.54 0.52 0.50 0.49 0.48 0.46 0.40 0.34 0.31 0.29 0.29 0.29 0.30 0.31 0.31 0.31", "r²SCAN, half a hole": "0.00 0.00 0.00 0.00 0.00 0.00 0.02 0.04 0.08 0.14 0.23 0.40 0.63 0.83 1.08 1.30 1.23 0.95 0.90 1.13 1.27 1.13 0.93 0.82 0.75 0.71 0.67 0.65 0.66 0.66 0.60 0.51 0.43 0.38 0.37 0.36 0.36 0.36 0.36 0.35 0.34", "LAK, whole hole": "0.00 0.00 0.00 0.00 0.00 0.00 0.01 0.03 0.08 0.17 0.28 0.49 0.79 1.01 1.20 1.28 1.10 0.84 0.77 0.90 1.00 0.82 0.61 0.53 0.52 0.51 0.51 0.49 0.49 0.48 0.45 0.39 0.34 0.30 0.27 0.28 0.28 0.30 0.30 0.31 0.30"}, "peaks_in_eV_(and_Mb)": {"r²SCAN, whole hole": "535.4 (1.33), 537.9 (1.06)", "r²SCAN, half a hole": "535.6 (1.32), 538.0 (1.27)", "LAK, whole hole": "535.4 (1.29), 537.9 (1.00)"}, "edge_eV": {"r²SCAN, whole hole": 532.97, "r²SCAN, half a hole": 533.09, "LAK, whole hole": 532.91}, "mean_energy_eV": {"r²SCAN, whole hole": 538.72, "r²SCAN, half a hole": 539.14, "LAK, whole hole": 538.68}}, "absorption_with_the_defect": {"cross-section_in_Mb_at_every_0.5_eV_from_528_eV": {"r²SCAN, whole hole": "0.00 0.00 0.00 0.00 0.00 0.02 0.05 0.10 0.18 0.27 0.41 0.62 0.79 0.85 0.95 1.02 0.91 0.80 0.80 0.85 0.83 0.72 0.64 0.64 0.62 0.59 0.53 0.48 0.46 0.49 0.52 0.48 0.38 0.31 0.31 0.33 0.32 0.29 0.28 0.31 0.36", "r²SCAN, half a hole": "0.00 0.00 0.00 0.00 0.02 0.05 0.07 0.11 0.16 0.26 0.41 0.56 0.69 0.83 1.03 1.02 0.91 0.90 0.91 0.92 0.91 0.89 0.90 0.84 0.79 0.75 0.67 0.63 0.63 0.67 0.67 0.57 0.44 0.41 0.42 0.39 0.35 0.32 0.34 0.38 0.40", "LAK, whole hole": "0.00 0.00 0.00 0.00 0.00 0.02 0.05 0.11 0.19 0.28 0.42 0.63 0.79 0.84 0.94 1.00 0.87 0.77 0.77 0.80 0.77 0.69 0.62 0.61 0.59 0.58 0.54 0.48 0.45 0.47 0.50 0.47 0.38 0.31 0.31 0.33 0.32 0.29 0.28 0.31 0.36"}, "peaks_in_eV_(and_Mb)": {"r²SCAN, whole hole": "535.4 (1.02), 537.6 (0.85), 543.0 (0.52)", "r²SCAN, half a hole": "535.2 (1.06), 542.7 (0.68)", "LAK, whole hole": "535.4 (1.00), 537.5 (0.80), 543.1 (0.50)"}, "edge_eV": {"r²SCAN, whole hole": 532.4, "r²SCAN, half a hole": 532.45, "LAK, whole hole": 532.36}, "mean_energy_eV": {"r²SCAN, whole hole": 538.78, "r²SCAN, half a hole": 539.11, "LAK, whole hole": 538.76}}, "change_from_the_perfect_film_eV": {"edge": {"r²SCAN, whole hole": -0.57, "r²SCAN, half a hole": -0.64, "LAK, whole hole": -0.55}, "mean energy": {"r²SCAN, whole hole": 0.06, "r²SCAN, half a hole": -0.04, "LAK, whole hole": 0.08}}, "run_times": ["r²SCAN ground state, with core levels and field gradients, in VASP, 2 runs (160 to 161 atoms): 646 to 863 s each on 16 vCPUs (Intel Xeon).", "r²SCAN single point with a core hole, and its absorption at that density, in VASP, 2 runs (160 to 161 atoms): 1,880 to 2,026 s each on 16 vCPUs (AMD EPYC, Intel Xeon).", "r²SCAN single point with half a core hole, and its absorption at that density, in VASP, 2 runs (160 to 161 atoms): 1,706 to 1,971 s each on 16 vCPUs (AMD EPYC).", "LAK single point with a core hole, and its absorption at that density, in VASP, 2 runs (160 to 161 atoms): 1,978 to 2,125 s each on 16 vCPUs (AMD EPYC).", "LAK ground state, with core levels and field gradients, in VASP, 2 runs (160 to 161 atoms): 598 to 782 s each on 16 vCPUs (AMD EPYC, Intel Xeon)."]}